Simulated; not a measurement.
{"material": "amorphous Pr₀.₆Al₀.₄O₁.₅ on GaN", "family": "amorphous insulators on GaN and silicon carbide", "design": {"channel": "GaN", "host": "Pr", "guest": "Al", "share": 0.4, "nitrogen": 0}, "what": "one cell of amorphous Pr₀.₆Al₀.₄O₁.₅", "formula": "Al16Pr24O60", "method": "Quenched from the melt with the learned potential PET-MAD, which also gave the vibrations, and relaxed with its cell in r²SCAN (our DFT code). The gap with vibrations is from one snapshot, so its difference from the gap at rest is noisy. A gap is at Γ. It passes over one filled level for every 20 anions, and up to as many empty ones that are spread over fewer than ten atoms. The optical permittivity is from r²SCAN in VASP.", "check_against_measurements": {"summary": "Barriers for holes were compared with 18 photoemission values from three groups, mostly of simple oxides on GaN. A change of insulator within one group's values was 0.63 eV off, against 1.03 eV for predicting no change, but among the metal oxides alone it was hardly better than predicting no change. Barriers for electrons failed the same check (1.6 eV off, no better than no change), and oxynitrides, the interface's own dipole and the other properties are unchecked.", "properties": {"barrier for holes": {"bar": "missed, with an error in a change of 0.63 eV, where 0.5 was allowed and predicting no change gives 1.03", "least_change_taken_as_resolved": "0.65 eV"}}, "failed": {"barrier for electrons": "an error in a change of 1.63 eV, against a bar of 0.50 and 1.60 for predicting no change"}}, "known_limit": "Against 12 measured cases on GaN and SiC, ten of this method's conduction edges were within about 0.8 eV, as often high as low. MgO's was about 3 eV too low, and that of an oxide of Al and Ti 1.5 eV too high. So a change in the barrier for electrons between insulators was no better than predicting none. Where our DFT code holds a lanthanide's 4f shell in the core, it uses pslibrary's PAW files with an added f projector. That projector was set by agreement with VASP, so a repeat in VASP isn't wholly independent.", "caveats": ["The learned potential treated Pr as La. DFT has Pr with its 4f shell in the core, so the edges leave out any 4f levels.", "By our own rule, a cell is partly crystallised if its cations' strongest Bragg peak is over half a perfect crystal's. Glassy ones have 0.15 to 0.4 of it, and some lie between.", "The hybrid's gaps of these glasses can miss those of real films by about 2 eV either way. Silica's is 9.9 eV against a measured 8.9 (Afanas'ev and Stesmans, 2000), and MgO's barriers on GaN are 2.3 eV for holes and 0.1 for electrons, against a measured 1.2 and 2.8 (Supardan and colleagues, 2019)."], "quench_ps": 13.8, "partly_crystallised": false, "density_g_cm3": 5.533, "optical_permittivity_zz": 3.732, "gap_ev": {"r2scan": 4.162, "hse06": 5.142, "dielectric_dependent_pbe0": 6.038, "dielectric_dependent_pbe0_with_vibrations": 5.766}, "cations": {"Al": {"anions_around": 4.25, "median_bond_angstrom": 1.782}, "Pr": {"anions_around": 7.292, "median_bond_angstrom": 2.477}}, "largest_force_left_ev_angstrom": 0.026, "structure_from_learned_potential": {"lattice_angstrom": [[11.403, 0.0, 0.0], [0.0, 11.403, 0.0], [0.0, 0.0, 11.403]], "sites_fractional": [["O", 0.2514, 0.4455, 0.4805], ["Pr", 0.9441, 0.0691, 0.9589], ["O", 0.9438, 0.9719, 0.7766], ["O", 0.0099, 0.4493, 0.8138], ["Pr", 0.6448, 0.2408, 0.9872], ["Pr", 0.8618, 0.4709, 0.0537], ["O", 0.9005, 0.1562, 0.5996], ["Pr", 0.3353, 0.333, 0.0893], ["O", 0.9371, 0.9192, 0.5583], ["O", 0.3841, 0.5588, 0.1233], ["Al", 0.0482, 0.5937, 0.7803], ["O", 0.1515, 0.0066, 0.3115], ["Pr", 0.1357, 0.6305, 0.5127], ["O", 0.632, 0.7165, 0.1022], ["O", 0.3124, 0.3103, 0.743], ["Al", 0.1989, 0.2112, 0.7227], ["Al", 0.8071, 0.0228, 0.2478], ["Pr", 0.3353, 0.087, 0.2809], ["O", 0.0375, 0.6785, 0.9066], ["Al", 0.8737, 0.1826, 0.4482], ["O", 0.4274, 0.892, 0.5937], ["O", 0.7504, 0.0631, 0.9504], ["Pr", 0.5583, 0.566, 0.9912], ["Al", 0.3726, 0.0325, 0.6188], ["O", 0.8831, 0.8873, 0.2964], ["O", 0.5379, 0.1183, 0.3506], ["O", 0.5485, 0.6615, 0.3345], ["O", 0.3149, 0.1022, 0.4916], ["O", 0.2023, 0.8462, 0.5485], ["Pr", 0.9239, 0.3596, 0.6461], ["Pr", 0.0559, 0.2254, 0.1926], ["O", 0.1449, 0.2538, 0.5828], ["Al", 0.4096, 0.4079, 0.8074], ["O", 0.9565, 0.2921, 0.0047], ["O", 0.8113, 0.3199, 0.4384], ["O", 0.3895, 0.6666, 0.5283], ["O", 0.7534, 0.4532, 0.645], ["O", 0.0169, 0.4416, 0.4674], ["O", 0.9987, 0.7257, 0.4011], ["Pr", 0.4029, 0.299, 0.5443], ["Pr", 0.601, 0.961, 0.4638], ["Al", 0.8636, 0.0193, 0.656], ["Al", 0.66, 0.389, 0.7484], ["O", 0.6715, 0.234, 0.7672], ["O", 0.676, 0.4235, 0.1228], ["O", 0.9621, 0.654, 0.6681], ["Pr", 0.4457, 0.7868, 0.193], ["O", 0.4979, 0.2197, 0.1528], ["Pr", 0.1079, 0.8501, 0.7344], ["Pr", 0.4115, 0.7233, 0.7301], ["O", 0.4732, 0.9889, 0.1202], ["O", 0.1853, 0.637, 0.7252], ["O", 0.6669, 0.9405, 0.2302], ["O", 0.2613, 0.8358, 0.8479], ["O", 0.468, 0.3474, 0.9367], ["O", 0.5165, 0.418, 0.6931], ["O", 0.5036, 0.1164, 0.6263], ["Pr", 0.6395, 0.8919, 0.9786], ["Al", 0.3393, 0.8082, 0.4692], ["O", 0.7868, 0.072, 0.3976], ["O", 0.2413, 0.146, 0.0838], ["O", 0.7749, 0.5371, 0.3695], ["Al", 0.579, 0.0769, 0.2025], ["O", 0.4707, 0.7701, 0.9427], ["O", 0.3867, 0.5521, 0.8556], ["Pr", 0.0844, 0.8375, 0.224], ["O", 0.2512, 0.0624, 0.7155], ["Al", 0.071, 0.3445, 0.9131], ["Pr", 0.3361, 0.9879, 0.9591], ["O", 0.2637, 0.8238, 0.0996], ["Pr", 0.1144, 0.0479, 0.4985], ["O", 0.715, 0.1526, 0.181], ["O", 0.9328, 0.398, 0.2304], ["O", 0.8013, 0.7746, 0.9066], ["Pr", 0.6498, 0.3192, 0.2942], ["O", 0.006, 0.8819, 0.0288], ["O", 0.5141, 0.4133, 0.4224], ["Al", 0.1405, 0.3354, 0.4445], ["O", 0.2597, 0.7213, 0.3464], ["Pr", 0.7499, 0.7117, 0.2591], ["O", 0.4179, 0.8989, 0.3649], ["O", 0.9045, 0.6666, 0.1139], ["O", 0.2252, 0.2882, 0.314], ["O", 0.6109, 0.6858, 0.6947], ["O", 0.7499, 0.7827, 0.4814], ["Pr", 0.2498, 0.6565, 0.9774], ["Al", 0.9303, 0.7555, 0.9899], ["Pr", 0.3726, 0.5473, 0.34], ["Al", 0.8918, 0.4387, 0.3714], ["O", 0.0177, 0.2095, 0.3977], ["Al", 0.8935, 0.8301, 0.4403], ["O", 0.7021, 0.4386, 0.8891], ["O", 0.7118, 0.9926, 0.6732], ["O", 0.1731, 0.4188, 0.9986], ["O", 0.5232, 0.0369, 0.8594], ["Pr", 0.621, 0.5776, 0.5152], ["Al", 0.6072, 0.0945, 0.7412], ["O", 0.0893, 0.219, 0.8266], ["Pr", 0.7884, 0.7603, 0.7047], ["O", 0.9329, 0.0743, 0.1697]]}, "structure_after_r2scan": {"lattice_angstrom": [[11.176, -0.04, 0.387], [-0.04, 10.839, 0.215], [0.387, 0.215, 11.843]], "sites_fractional": [["O", 0.2496, 0.4403, 0.4851], ["Pr", 0.9446, 0.062, 0.9531], ["O", 0.9752, 0.0213, 0.7555], ["O", 0.035, 0.4, 0.8055], ["Pr", 0.6556, 0.2554, 0.9778], ["Pr", 0.8984, 0.4772, 0.0677], ["O", 0.8777, 0.1503, 0.5896], ["Pr", 0.3388, 0.3395, 0.085], ["O", 0.9161, 0.8932, 0.5796], ["O", 0.3784, 0.5548, 0.1258], ["Al", 0.0639, 0.5589, 0.7849], ["O", 0.1396, 0.0129, 0.327], ["Pr", 0.1374, 0.6291, 0.5235], ["O", 0.6462, 0.7356, 0.0724], ["O", 0.3009, 0.3141, 0.7415], ["Al", 0.1851, 0.2045, 0.7308], ["Al", 0.8049, 0.0223, 0.2433], ["Pr", 0.3347, 0.0961, 0.2894], ["O", 0.0286, 0.6272, 0.9143], ["Al", 0.8674, 0.1958, 0.4501], ["O", 0.4343, 0.8891, 0.5844], ["O", 0.7471, 0.0688, 0.9337], ["Pr", 0.561, 0.5783, 0.978], ["Al", 0.3677, 0.0307, 0.61], ["O", 0.8582, 0.8853, 0.3257], ["O", 0.5408, 0.1306, 0.3369], ["O", 0.5487, 0.6568, 0.3105], ["O", 0.3116, 0.1162, 0.4925], ["O", 0.2067, 0.8444, 0.5532], ["Pr", 0.9142, 0.3703, 0.6434], ["Pr", 0.0578, 0.2039, 0.2044], ["O", 0.1206, 0.2533, 0.5995], ["Al", 0.3981, 0.4081, 0.8092], ["O", 0.9577, 0.2743, 0.0173], ["O", 0.8035, 0.3404, 0.4505], ["O", 0.4118, 0.6594, 0.5273], ["O", 0.7405, 0.4968, 0.6381], ["O", 0.0164, 0.4511, 0.4635], ["O", 0.9969, 0.7234, 0.4128], ["Pr", 0.401, 0.3087, 0.5533], ["Pr", 0.5983, 0.9674, 0.4516], ["Al", 0.8551, 0.0129, 0.6699], ["Al", 0.6485, 0.4109, 0.7401], ["O", 0.6693, 0.25, 0.7499], ["O", 0.7006, 0.4332, 0.105], ["O", 0.9669, 0.5914, 0.6766], ["Pr", 0.4445, 0.7934, 0.1863], ["O", 0.5119, 0.2391, 0.1475], ["Pr", 0.113, 0.8564, 0.7546], ["Pr", 0.4074, 0.7116, 0.7236], ["O", 0.4676, 0.0017, 0.1239], ["O", 0.1903, 0.6353, 0.722], ["O", 0.659, 0.9382, 0.2428], ["O", 0.2795, 0.8308, 0.8421], ["O", 0.4669, 0.3386, 0.9236], ["O", 0.5043, 0.4426, 0.6909], ["O", 0.5021, 0.1207, 0.6201], ["Pr", 0.6364, 0.886, 0.9186], ["Al", 0.3467, 0.8025, 0.4693], ["O", 0.7838, 0.1084, 0.3691], ["O", 0.2393, 0.1471, 0.1071], ["O", 0.7795, 0.5529, 0.347], ["Al", 0.5807, 0.0816, 0.1923], ["O", 0.4414, 0.785, 0.9827], ["O", 0.3749, 0.553, 0.8685], ["Pr", 0.0692, 0.8439, 0.2412], ["O", 0.2382, 0.0517, 0.7014], ["Al", 0.0845, 0.321, 0.9274], ["Pr", 0.3278, 0.9864, 0.973], ["O", 0.2433, 0.8268, 0.1213], ["Pr", 0.1025, 0.0431, 0.5187], ["O", 0.7276, 0.147, 0.1592], ["O", 0.9384, 0.392, 0.2396], ["O", 0.8398, 0.7915, 0.8757], ["Pr", 0.6677, 0.317, 0.2814], ["O", 0.0549, 0.875, 0.9586], ["O", 0.5189, 0.4051, 0.4099], ["Al", 0.1356, 0.3337, 0.444], ["O", 0.2676, 0.7109, 0.3613], ["Pr", 0.7418, 0.7268, 0.2338], ["O", 0.421, 0.9042, 0.365], ["O", 0.9235, 0.6993, 0.1129], ["O", 0.2265, 0.3063, 0.3072], ["O", 0.6003, 0.7068, 0.797], ["O", 0.7283, 0.7638, 0.508], ["Pr", 0.2454, 0.6663, 0.9918], ["Al", 0.9491, 0.7552, 0.971], ["Pr", 0.3691, 0.5299, 0.3279], ["Al", 0.8961, 0.4531, 0.3716], ["O", 0.0211, 0.2153, 0.4064], ["Al", 0.8756, 0.8131, 0.458], ["O", 0.7017, 0.4556, 0.8688], ["O", 0.7021, 0.984, 0.7022], ["O", 0.1614, 0.4194, 0.0107], ["O", 0.5046, 0.0474, 0.8546], ["Pr", 0.6142, 0.5752, 0.4872], ["Al", 0.5964, 0.1051, 0.7363], ["O", 0.13, 0.1803, 0.8724], ["Pr", 0.7861, 0.7034, 0.7053], ["O", 0.9465, 0.0248, 0.1605]]}, "run_times": ["r²SCAN and HSE06 on the channel's crystal in our DFT code (4 atoms): 11 s on 16 vCPUs (Intel Xeon).", "melt, quench and vibrations of the glass with PET-MAD, 6 runs (100 atoms): 1,958 to 5,308 s each on 4 vCPUs (AMD EPYC).", "r²SCAN relaxation of the glass in our DFT code, 6 runs (100 atoms): 185 to 759 s each on 16 vCPUs (AMD EPYC, Intel Xeon).", "levels of the glass in our DFT code, once with HSE06 and twice with dielectric-dependent PBE0, 6 runs (100 atoms): 222 to 476 s each on 16 vCPUs (AMD EPYC, Intel Xeon).", "melt and quench of the insulator on the channel with PET-MAD, 10 runs (282 atoms): 1,151 to 1,733 s each on 16 vCPUs (AMD EPYC).", "r²SCAN relaxation of the stack in our DFT code, 10 runs (372 atoms): 466 to 1,408 s each on 16 vCPUs (AMD EPYC, Intel Xeon)."]}